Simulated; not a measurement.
{"formula": "DyVO4", "space_group": "I4_1/amd", "property": "the gap in a hybrid whose exact exchange follows the crystal's screening at every distance", "method": {"name": "a range-separated dielectric-dependent hybrid, starting from the crystal as relaxed in r²SCAN", "program": "dft", "run_in": "DD-RSH-CAM", "in_general": "DD-RSH-CAM (Chen et al., 2018, Phys. Rev. Materials 2, 073803) has full exact exchange at short range, and at long range a share 1/ε∞, by r²SCAN. Elements beyond Ni bring spin–orbit coupling, except beside some lanthanides. Zero-point motion is omitted. On 37 semiconductors without O or Cu, at measured cells, its mean error was 0.16 eV, and plain HSE06's 0.22. Many oxides' gaps are 0.5 to 1 eV too wide. The DFT code gives the permittivity, the screening and the levels. Our own scripts fit the range, and find the band edges, taking levels between the k-mesh's points from a like hybrid of shorter range.", "caveats": ["Where a band edge is made of d levels whose shell isn't full, DD-RSH-CAM's gap can be far too wide: by 1 to 3 eV in the monoxides from MnO to NiO (Liu et al., 2020, J. Phys.: Condens. Matter 32, 015502). In our tests it is 0.7 eV too wide in TiO₂, whose shell is empty, and in LiCoO₂, whose cobalt has no moment, it is 6.5 eV where HSE06 gives 4.2.", "Our PAW files hold the 4f electrons of Dy in the core, as those of a trivalent ion, so its 4f moments and levels are left out unless a method treats that shell by name."]}, "notes": ["The DFT code calculated the crystal as relaxed in r²SCAN, with no atom moved, and made its orbitals self-consistent in the dielectric-dependent hybrid DD-RSH-CAM. Here its share of exact exchange falls from 100% at short range to 25.0% at long range, and the rest is PBE's. The share is half way down when two electrons are 0.35 Å apart.", "The 4f electrons of Dy are held in the core, so this is the gap between the other bands, and any 4f level inside it is missed. The hybrid's stated error wasn't measured on such crystals.", "The DFT code can't include spin–orbit coupling with that core.", "Where a band edge is made of d levels whose shell isn't full, DD-RSH-CAM's gap can be far too wide: by 1 to 3 eV in the monoxides from MnO to NiO (Liu et al., 2020, J. Phys.: Condens. Matter 32, 015502). In our tests it is 0.7 eV too wide in TiO₂, whose shell is empty, and in LiCoO₂, whose cobalt has no moment, it is 6.5 eV where HSE06 gives 4.2."], "values": {"band_gap_by_DD-RSH-CAM_in_eV": 6.09, "excess_of_the_least_direct_gap_over_the_band_gap_by_DD-RSH-CAM_in_eV": 0, "electronic_permittivity_by_r²SCAN": 3.99, "inverse_range_of_the_screening_in_Å⁻¹": 1.38}, "structure": {"origin_choice": 2, "cell": {"a": 7.121, "c": 6.269}, "sites": [["Dy", "4a", 0, 0.75, 0.125], ["V", "4b", 0, 0.25, 0.375], ["O", "16h", 0, 0.066, 0.2007]], "relaxed_in": "r²SCAN", "starting_structure": "a measured one from the Crystallography Open Database"}, "notes_on_the_results": {"notes": ["The share at long range is the inverse of the electronic permittivity, which by perturbation theory in r²SCAN is 3.99, the mean of the principal values 3.73, 3.73 and 4.51.", "The inverse range, μ = 1.38 Å⁻¹, is fitted to the screening, as calculated at 670 wavevectors in the random-phase approximation on r²SCAN's bands.", "Band gap in DD-RSH-CAM, without spin–orbit coupling: 6.09 eV, direct, at Γ."]}, "run_times": {"this_calculation": ["r²SCAN DFPT permittivity and Born charges with their ground state (12 atoms, 4×4×4 k-mesh): 60 s on 4 vCPUs (Intel Xeon).", "RPA@r²SCAN dielectric matrix at one q-point with its ground state (12 atoms, 4 k-points, 663 empty bands, 150 eV screening cutoff): 19 s on 16 vCPUs (Intel Xeon).", "DD-RSH-CAM single point (12 atoms, 32 k-points): 37 s on 16 vCPUs (Intel Xeon).", "DD-RSH-CAM's screened stand-in single point with band energies (12 atoms, 32 k-points, bands at 1 k-point): 23 s on 16 vCPUs (Intel Xeon).", "Together these used 25 vCPU-minutes."]}}